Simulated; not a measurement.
{"formula": "In3Sn", "space_group": "P4/mmm", "property": "Bader charges", "method": {"name": "r²SCAN, with Bader's analysis of the density", "program": "our DFT code", "known_error": "In our tests on over 100 crystals, our DFT code's and VASP's mean charges of an element differed by 0.01 e in the median, and by about 0.3 e at most, in perchlorates, where our DFT code's match a calculation with all the electrons."}, "notes": ["A Bader charge is not an oxidation state: in a salt it's usually smaller, and in an alloy it also counts how the atoms share the space.", "Our own script averages the atoms' charges, and gives any maximum of the density on a bond between two like atoms of a non-metal or metalloid to those atoms.", "Electrons between the atoms, as in an electride, count as an atom's unless the density has a maximum there.", "The values leave out spin–orbit coupling.", "The remaining notes are on the crystal's structure and ground state.", "r²SCAN puts grey tin, the reference for Sn, about 0.1 eV per atom too far below white tin, the metal (against the real difference in Mehl et al., arXiv:2010.07168). So a metal's formation energy can be about 0.1 eV too high for each Sn atom, as our fit to measured intermetallics also finds, with a wide scatter. That changes its energy above the hull only where elemental Sn is a competing phase."], "structure": {"cell": {"a": 4.88, "c": 4.458}, "sites": [["In", "1a", 0, 0, 0], ["In", "2e", 0, 0.5, 0.5], ["Sn", "1c", 0.5, 0.5, 0]], "relaxed_in": "r²SCAN", "starting_structure": "a calculated one from the Alexandria database"}, "values": {"mean_charges_e": {"In": 0.05, "Sn": -0.16}, "mean_basin_volumes_Å3": {"In": 25.8, "Sn": 28.7}}, "ground_state": {"method": "r²SCAN", "program": "our DFT code", "energy_above_hull_meV_per_atom": 73, "magnetic_order": "none"}, "notes_on_the_results": {"notes": ["The remaining notes are on the crystal's structure and ground state.", "The crystal's relaxation began in space group Pmmm with 4 atoms in the primitive cell, and ended within 0.03 Å of the higher symmetry of space group P4/mmm."]}, "run_times": {"this_property": ["Our DFT code, r²SCAN single point with Bader charges (4 atoms, 1,960 k-points): 17 s on 4 vCPUs (AMD EPYC)."]}}